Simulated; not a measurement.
{"formula": "Mn(SO4)2", "space_group": "R3", "property": "magnetic ordering temperature, exchange couplings and magnons", "method": {"name": "r²SCAN+U (U = 1.7 eV on Mn) fit to collinear orders' energies, with a classical Monte Carlo", "program": "The DFT code and UppASD 6.0.2", "known_error": "On oxides and fluorides with a U it was mostly too low, and came within a quarter of the measured ordering temperature for 7 of 9 in our first test but only 1 of 11 in a second, where it gave 0.1 to 2 times the measured one, and it was far too high for a ferromagnetic iodide."}, "notes": ["These values belong to the calculated collinear order, which may well not be the real one, and another order would have others.", "The couplings are from the energies of collinear orders, with the relaxed crystal held. 20 runs were made, in cells of up to 66 atoms. The k-meshes have 24 to 64 points.", "The model leaves out anisotropy, which can hold a collinear order against a small gain.", "The Curie–Weiss temperature is much rougher than an ordering temperature, and can have the wrong sign where couplings compete.", "A coupling's neighbours are the number of such pairs that an atom of its first site has, on average.", "With the same couplings, quantum spins S would have mean-field and Curie–Weiss temperatures (S + 1)/S times as large as these classical ones.", "With a U the couplings and magnons may still be too strong. Classical spins order too low, which can hide that in the temperature.", "An element's sites are numbered as they come in the structure.", "The remaining notes are on the crystal's structure and ground state.", "In our tests on oxides, the gap in r²SCAN with a U missed measured ones by 0.5 eV on average, and was about as often too wide as too narrow.", "r²SCAN+U can choose the wrong magnetic order, or give one to a crystal that really has none."], "caution": "Some of these results are doubtful; see the notes after them.", "structure": {"cell": {"a": 7.958, "c": 22.226}, "sites": [["Mn", "3a", 0, 0, 0], ["Mn", "3a", 0, 0, 0.2018], ["Mn", "3a", 0, 0, 0.4939], ["S", "9b", 0.0082, 0.2835, 0.0993], ["S", "9b", 0.0439, 0.6706, 0.2646], ["O", "9b", 0.0693, 0.2179, 0.1543], ["O", "9b", 0.0424, 0.8228, 0.5403], ["O", "9b", 0.0321, 0.1997, 0.4362], ["O", "9b", 0.0905, 0.229, 0.0459], ["O", "9b", 0.0765, 0.5258, 0.4284], ["O", "9b", 0.1731, 0.7335, 0.9143], ["O", "9b", 0.1913, 0.7755, 0.3075], ["O", "9b", 0.1951, 0.7508, 0.616]], "relaxed_in": "r²SCAN+U (U = 1.7 eV on Mn)", "starting_structure": "a calculated one from the Materials Project"}, "values": {"curie_temperature_K": null, "mean_field_temperature_K": 68, "curie_weiss_temperature_K": 57, "model_keeps_the_order": false, "magnon_bandwidth_meV": null, "mean_spins_with_what_they_induce_μB": {"Mn1": 3.0, "Mn2": 3.0, "Mn3": 3.0}, "chief_couplings": [{"pair": "Mn1–Mn2", "distance_Å": 4.48, "neighbours": 1, "J_meV": -5.43}, {"pair": "Mn1–Mn2", "distance_Å": 5.45, "neighbours": 3, "J_meV": 1.62}, {"pair": "Mn2–Mn3", "distance_Å": 4.68, "neighbours": 3, "J_meV": 1.91}, {"pair": "Mn2–Mn3", "distance_Å": 6.49, "neighbours": 1, "J_meV": 0.05}, {"pair": "Mn1–Mn3", "distance_Å": 5.82, "neighbours": 3, "J_meV": 3.48}, {"pair": "Mn1–Mn3", "distance_Å": 5.99, "neighbours": 3, "J_meV": 2.04}, {"pair": "Mn2–Mn2", "distance_Å": 7.96, "neighbours": 6, "J_meV": 0.01}, {"pair": "Mn2–Mn2", "distance_Å": 8.72, "neighbours": 6, "J_meV": 0.01}, {"pair": "Mn3–Mn3", "distance_Å": 7.96, "neighbours": 6, "J_meV": -0.01}, {"pair": "Mn3–Mn3", "distance_Å": 8.72, "neighbours": 6, "J_meV": 0.08}, {"pair": "Mn1–Mn1", "distance_Å": 8.72, "neighbours": 6, "J_meV": 0.04}]}, "ground_state": {"method": "r²SCAN+U", "program": "dft", "energy_above_hull_meV_per_atom": 47, "magnetic_order": "ferromagnetic"}, "notes_on_the_results": {"notes": ["They are fitted to E = −Σ J e·e over pairs of unit vectors, so a positive J favours parallel spins. There are 12 couplings, out to 8.7 Å, which take in those of longer bonds. Of the couplings, 1 is too small to tell from none, and taken as none. The fit misses the energies by 0.00 meV per spin, where those energies span 15 meV per spin.", "All of one atom's couplings add up to: Mn1 +16.2, Mn2 +5.32, Mn3 +22.8 meV.", "Cooled in UppASD, the model ends in a spiral or canted state, 0.05 meV per spin below this order. That gain is 0.7% of the cooled state's energy. In that state the Mn1–Mn2 pairs at 4.48 Å that are parallel in this order have a mean cosine of +0.56, and the Mn1–Mn3 pairs at 5.82 Å that are parallel in this order have a mean cosine of +0.91.", "In a classical Monte Carlo (UppASD) the cooled state orders at 46 K, against 68 K in mean field. Since that state isn't the collinear order that was calculated, only the mean-field figure, which is nearly the same for both, is given as a value.", "The remaining notes are on the crystal's structure and ground state.", "The crystal's relaxation moved far from the starting structure."]}, "run_times": {"this_property": ["r²SCAN+U single point, 20 runs (spin-polarised): from 18 s (33 atoms, 4×4×4 k-mesh) to 3.0 min (66 atoms, 24 k-points) on 16 vCPUs, summing to 19 min.", "UppASD, classical Heisenberg Monte Carlo temperature scan with the model's ground state (3 spins and 29 couplings per cell, supercells of some thousands of spins): 33 s on 16 vCPUs (AMD EPYC).", "Together these used 5.2 vCPU-hours."]}}